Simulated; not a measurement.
{"formula": "Sc3Ti", "space_group": "P6_3/mmc", "property": "electric field gradients and quadrupole couplings", "method": {"name": "r²SCAN", "program": "dft", "known_error": "In our tests on 74 crystals, none a known magnet or with a U, 83 quadrupole couplings lay typically 10% from the measured ones, but small ones can be far off, and in four salts with nearly degenerate d orbitals Fe's Mössbauer splittings were mostly 1.6 to 3 times too large."}, "notes": ["The gradients are for atoms at rest. Vzz is the tensor's principal value of largest size. A coupling is the size of eQVzz/h, for the isotope's tabulated quadrupole moment Q (Stone, IAEA, INDC(NDS)-0833, 2021).", "The gradients are those of the magnetic state, whose order, uneven filling of the orbitals or slight distortion can give a site a gradient or an asymmetry that the structure's symmetry forbids. Where it makes a site's atoms differ, the largest is given. An NQR line leaves out the hyperfine field of that order, which would split it.", "The remaining notes are on the crystal's structure and ground state.", "r²SCAN can give a metal moments that are too large, or that the real one lacks, and can choose the wrong order."], "caution": "Some of these results are doubtful; see the notes after them.", "structure": {"cell": {"a": 6.456, "c": 5.087}, "sites": [["Sc", "6h", 0.8292, 0.6584, 0.25], ["Ti", "2c", "1/3", "2/3", 0.25]], "relaxed_in": "r²SCAN", "starting_structure": "a calculated one from the Open Quantum Materials Database"}, "values": {"sites": {"Sc": {"Vzz_1e21_V_per_m2": -1.25, "asymmetry": 0.75, "Vzz_axis": "at right angles to c (towards a neighbouring Ti)", "isotope": "45Sc", "quadrupole_coupling_size_MHz": 6.65, "highest_NQR_line_MHz": 1.34}, "Ti": {"Vzz_1e21_V_per_m2": 1.17, "asymmetry": 0.0, "isotope": "49Ti", "quadrupole_coupling_size_MHz": 6.99, "highest_NQR_line_MHz": 1.5}}}, "ground_state": {"method": "r²SCAN", "program": "dft", "energy_above_hull_meV_per_atom": 80, "magnetic_order": "antiferromagnetic"}, "notes_on_the_results": {"notes": ["At Ti, a coarser mesh of k-points may change the gradient by up to a quarter, or by 0.04 × 10²¹ V/m² where it is small."]}, "run_times": {"this_property": ["r²SCAN single point with electric field gradients, 2 runs (8 atoms, spin-polarised): 45 s (1,300 k-points) and 74 s (2,704 k-points) on 16 vCPUs (AMD EPYC)."]}}